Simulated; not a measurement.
{"formula": "Hf3O3N2", "space_group": "Cm", "property": "Pockels effect", "method": {"name": "r²SCAN perturbation theory for χ⁽²⁾, the Raman tensors, the Born charges and the vibrations at Γ, in a clamped cell at 0 K and at low optical frequency", "program": "The DFT code, with our own scripts for combining those by Veithen, Gonze and Ghosez's formula", "known_error": "In our tests on ten bulk crystals with gaps over 1.5 eV in r²SCAN, a main entry was typically 16% from the measured one and 0.6 to 1.3 times it, but three or four times off against films of AlN and GaN, and other entries were rougher."}, "notes": ["r is in Voigt's notation, with x, y and z along a, b and c. Symmetry gives the entries that aren't listed, and all change sign in the inverted crystal.", "Each largest value is over all polarisations of the light and directions of the field. The field's sense, which isn't given, is the one that makes r positive, and its parts' signs follow that.", "A field E changes the refractive index n by −n³rE/2.", "The electrons' and the ions' parts are given for the six largest entries only.", "The values leave out spin–orbit coupling.", "The remaining notes are on the crystal's structure and ground state.", "The gap in r²SCAN is typically 20 to 30% too narrow, by our tests."], "caution": "The crystal's structure or ground state is in some doubt; see the notes after the results.", "values": {"largest_r_pm_per_V": 2.56, "largest_n3r_pm_per_V": 29.5, "largest_n3r_over_the_permittivity_along_the_field_pm_per_V": 2.04, "of_the_largest_r": {"light_polarised": "at θ = 85° from z and φ = 48° from x", "field": "at θ = 84° from z and φ = 58° from x", "electrons_part_pm_per_V": 0.91, "ions_part_pm_per_V": 1.65, "clamped_permittivity_along_the_field": 15.4, "vibrations_that_give_most": [{"frequency_cm-1": 448, "part_pm_per_V": 0.86, "kinetic_energy": "48% on N and 45% on O"}, {"frequency_cm-1": 145, "part_pm_per_V": 0.29, "kinetic_energy": "77% on Hf and 22% on O"}]}, "of_the_largest_n3r_over_the_permittivity": {"light_polarised": "at θ = 85° from z and φ = 58° from x", "field": "at θ = 86° from z and φ = 36° from x", "refractive_index": 2.284, "r_pm_per_V": 2.32, "electrons_part_pm_per_V": 0.85, "ions_part_pm_per_V": 1.47, "clamped_permittivity_along_the_field": 13.5, "vibrations_that_give_most": [{"frequency_cm-1": 448, "part_pm_per_V": 0.54, "kinetic_energy": "48% on N and 45% on O"}, {"frequency_cm-1": 511, "part_pm_per_V": 0.47, "kinetic_energy": "57% on N and 40% on O"}]}, "r_pm_per_V": {"r62": -2.11, "r53": 1.88, "r21": -1.54, "r11": -1.08, "r31": 1.05, "r23": -0.77, "r42": -0.53, "r51": -0.28, "r13": -0.21, "r33": -0.06}, "electrons_parts_pm_per_V": {"r62": -0.81, "r53": 0.71, "r21": -0.67, "r11": -0.17, "r31": 0.64, "r23": -0.05}, "ions_parts_pm_per_V": {"r62": -1.3, "r53": 1.17, "r21": -0.87, "r11": -0.91, "r31": 0.41, "r23": -0.72}, "refractive_indices_for_light_polarised": {"at θ = 86° from z and φ = 180° from x": 2.131, "at θ = 4° from z and φ = 0° from x": 2.248, "along b": 2.351}}, "structure": {"cell": {"a": 10.465, "b": 4.037, "c": 10.541, "beta": 90.37}, "sites": [["Hf", "2a", 0, 0, 0], ["Hf", "2a", 0.0023, 0, 0.378], ["Hf", "2a", 0.0527, 0, 0.6809], ["Hf", "2a", 0.6686, 0, 0.1891], ["Hf", "2a", 0.7135, 0, 0.5004], ["Hf", "2a", 0.7164, 0, 0.8716], ["O", "2a", 0.1076, 0, 0.1846], ["O", "2a", 0.1689, 0, 0.866], ["O", "2a", 0.8147, 0, 0.3211], ["O", "2a", 0.8191, 0, 0.0563], ["O", "2a", 0.9043, 0, 0.5531], ["O", "2a", 0.9083, 0, 0.8248], ["N", "2a", 0.1591, 0, 0.5114], ["N", "2a", 0.5565, 0, 0.3553], ["N", "2a", 0.5621, 0, 0.0102], ["N", "2a", 0.6225, 0, 0.6931]], "relaxed_in": "r²SCAN", "starting_structure": "a calculated one from the Alexandria database"}, "ground_state": {"method": "r²SCAN", "program": "dft", "energy_above_hull_meV_per_atom": 20, "magnetic_order": "none"}, "notes_on_the_results": {"notes": ["The electrons' response keeps r²SCAN's own gap, which is about 3.7 eV on its k-mesh, though a mesh can miss the band edges. The cell is clamped, as above its acoustic resonances, so the part that a piezoelectric strain adds is left out.", "The product n³r is largest for about the same light and field as r.", "The remaining notes are on the crystal's structure and ground state.", "The crystal lies 20 meV per atom above another structure of this formula, one from our own calculations in space group Cmc2_1."]}, "run_times": {"this_property": ["r²SCAN DFPT Raman tensors and χ⁽²⁾ with their ground state (16 atoms, 32 k-points, 72-point k-mesh for the density and further k-points of its own for the field's response): 2.9 min on 16 vCPUs (AMD EPYC).", "r²SCAN DFPT Γ-point phonons, permittivity and Born charges with their ground state (16 atoms, 48 k-points, further k-points of its own for the field's response): 89 s on 16 vCPUs (AMD EPYC).", "Together these used 70 vCPU-minutes."]}}